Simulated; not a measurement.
{"formula": "Ag2IrF8", "space_group": "C2/m", "property": "Mössbauer parameters", "of": {"nucleus": "193Ir"}, "method": {"name": "r²SCAN+rVV10", "program": "dft", "known_error": "These runs use the DFT code's usual PAW data, as the ground state did."}, "notes": ["The hyperfine field rests on the calculated magnetic order, leaves out its orbital and dipolar parts, which can be as large, and isn't given as a value. It has hardly been tested at this nucleus, and may be several times off.", "Spin–orbit coupling is left out, which can move the gradients at and beside Ir. In our tests it moved some heavy elements' by next to nothing, and Bi's in Bi₂Se₃ by over half.", "The gradients are those of the magnetic state, whose order, uneven filling of the orbitals or slight distortion can give a site a gradient or an asymmetry that the structure's symmetry forbids.", "The gradient at Ir depends on how its open d shell is filled, which spin–orbit coupling, left out here, can change. In our tests on four salts of Fe with nearly degenerate d orbitals, the splittings were mostly 1.6 to 3 times too large.", "The remaining notes are on the crystal's structure and ground state.", "Without a U, r²SCAN+rVV10 can turn an insulating oxide or halide with moments into a metal.", "The magnetic orders were compared without spin–orbit coupling, which is strong on Ir, and can change which is lowest.", "r²SCAN+rVV10 can give a metal moments that are too large, or that the real one lacks, and can choose the wrong order."], "caution": "The crystal's structure or ground state is in some doubt; see the notes after the results.", "structure": {"cell": {"a": 9.27, "b": 7.58, "c": 4.416, "beta": 83.03}, "sites": [["Ag", "4i", 0.3634, 0, 0.2759], ["Ir", "2a", 0, 0, 0], ["F", "4i", 0.1242, 0, 0.3154], ["F", "4i", 0.3978, 0, 0.7649], ["F", "8j", 0.1213, 0.1795, 0.8133]], "relaxed_in": "r²SCAN+rVV10", "starting_structure": "a calculated one from the Alexandria database"}, "values": {"sites": {"Ir": {"isomer_shift_mm_per_s": -0.75, "quadrupole_splitting_mm_per_s": 3.91, "Vzz_1e21_V_per_m2": 25.0, "asymmetry": 0.29, "Vzz_axis": "along b", "contact_hyperfine_field_T": null}}}, "ground_state": {"method": "r²SCAN+rVV10", "program": "dft", "energy_above_hull_meV_per_atom": 42, "magnetic_order": "ferromagnetic", "kind_of_order_is_decided_in_this_method": false}, "notes_on_the_results": {"notes": ["The parameters are for atoms at rest. Velocities are for the γ ray of 73 keV. The splitting has the sign of eQVzz, for the ground level's tabulated quadrupole moment Q of +751 mb (Stone, IAEA, INDC(NDS)-0833, 2021).", "At Ir the calculation gives a contact hyperfine field of −72.5 T, counted as positive along the crystal's net spin moment.", "By Löwdin's projections in the DFT code, Ir's d orbitals hold 6.46 electrons, and dxy + dx²−y² − (dxz + dyz)/2 − dz² is +0.37, with z along the axis of Vzz. These counts move charge from anions to cations, so they compare only between sites with like neighbours, and to about 0.03 electron. A positive imbalance makes Vzz more positive, but uneven p orbitals, which aren't counted, often outweigh it.", "The isomer shift is against Ir metal, from the density at the nucleus by a straight line that is fitted to the measured shifts of 7 sites. So few sites make the known error itself unsure, and five of them are complex ions, which we calculated in salts of our own choice.", "The remaining notes are on the crystal's structure and ground state.", "The magnetic order is undecided, since the lowest states are too close to rank with confidence.", "Spin–orbit coupling takes the ground state's density of states at the Fermi level from 0.44 to 0.54 per eV per atom."]}, "run_times": {"this_property": ["r²SCAN+rVV10 single point with electric field gradients (11 atoms, 1,440 k-points, spin-polarised): 89 s on 16 vCPUs (Intel Xeon).", "r²SCAN+rVV10 single point with electric field gradients on a coarser k-mesh as a check (11 atoms, 700 k-points, spin-polarised): 68 s on 16 vCPUs (Intel Xeon).", "r²SCAN+rVV10 single point (11 atoms, 640 k-points, spin-polarised): 85 s on 16 vCPUs (AMD EPYC).", "Together these used 65 vCPU-minutes."]}}